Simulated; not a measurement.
{"formula": "Sr2NiRh3", "space_group": "R-3m", "property": "orbital make-up of the electronic states", "method": {"name": "r²SCAN, with Löwdin's projections of the states", "program": "our DFT code", "known_error": "In our tests on 61 crystals, our DFT code and VASP agreed within 0.05 eV on a centre and 1 point on a share nine times in ten, but another choice of orbitals often changes a share by 10 to 60% of itself, and typically moves a centre by 0.1 eV, or by 0.3 for an early metal's d and 0.7 for a metal's p."}, "notes": ["Our DFT code projects the states on free atoms' orbitals, made orthogonal by Löwdin's method, and our own script averages over energy, so counts and shares are approximate.", "A shell's centre is the mean energy of the middle 80% of its filled states, over all its element's atoms, and its marks are the means around their 10% and 90% points. Its count includes its share of the bonds, so a formally empty shell has one too.", "Energies are from the Fermi level, and states are counted down to −12 eV. A shell may have gaps between its marks, so its centre is a mean and needn't be a level. Weight in a distant band can pull a mark far out, and the centre too.", "Densities of states are of both spins, and are converged to about 5%, except beside narrow peaks and in dips. Those at the Fermi level are averaged over about 0.1 eV, so beside a steep edge they take in its tail.", "The rest of the states lies in shells that aren't named, such as most elements' outer s, or in no orbital, as between the atoms. Most metals' empty p shells aren't projected on, so their neighbours' counts and shares take in part of that weight.", "The empty d shell of Sr is projected on for the shares, and not for the counts.", "The d shell of Sr is wide enough to take in part of the neighbours' states, so its weight at the Fermi level can be too high."], "caution": "The crystal's structure or ground state is in some doubt; see the notes after the results.", "values": {"filled_shells": {"Ni 3d": {"electrons_per_atom": 8.9, "centre_eV": -1.53, "lower_mark_eV": -2.9, "upper_mark_eV": -0.6}, "Rh 4d": {"electrons_per_atom": 8.6, "centre_eV": -1.93, "lower_mark_eV": -3.5, "upper_mark_eV": -0.5}}, "states_at_the_fermi_level_per_eV_per_atom": 0.84, "mean_states_per_eV_per_atom_in_ranges_from_the_fermi_level": {"−1.5 to 0 eV": 1.78, "−0.3 to 0 eV": 1.04, "0 to 0.3 eV": 0.62, "0 to 1.5 eV": 0.52}, "shares_at_the_fermi_level_percent": {"Rh 4d": 75, "Ni 3d": 13, "Sr 4d": 6, "the rest": 6}, "states_at_the_fermi_level_per_eV_per_atom_of_its_element": {"Sr 4d": 0.14, "Ni 3d": 0.66, "Rh 4d": 1.26}}, "structure": {"cell": {"a": 5.444, "c": 12.891}, "sites": [["Sr", "6c", 0, 0, 0.375], ["Ni", "3a", 0, 0, 0], ["Rh", "9d", 0.5, 0, 0.5]], "relaxed_in": "r²SCAN", "starting_structure": "a calculated one from the Alexandria database"}, "ground_state": {"method": "r²SCAN", "program": "our DFT code", "energy_above_hull_meV_per_atom": 10, "magnetic_order": "ferrimagnetic"}, "notes_on_the_results": {"notes": ["Within 1.5 eV of the Fermi level the density of states, per eV and atom and averaged over about 0.1 eV, is highest (2.63) at −0.65 eV. Within 1.5 eV of the Fermi level it is lowest (0.28) at the upper end of that range.", "The remaining notes are on the crystal's structure and ground state.", "DFT often gives a metal weak moments that the real one lacks, so this one's may not be real."]}, "run_times": {"this_property": ["Our DFT code, r²SCAN single point with density of states, 4 runs (12 atoms, 1,404-point k-mesh for the density of states, spin-polarised): from 3.0 min (245 k-points) to 4.6 min (700 k-points) on 16 vCPUs (AMD EPYC), summing to 15 min.", "Of these, the runs added for the analysis of the shells (methods run: r²SCAN) used 2.0 vCPU-hours.", "Of these, the runs added for the analysis of the Fermi level (methods run: r²SCAN) used 2.0 vCPU-hours.", "A calculation may also rest on runs that weren't added for it."]}}